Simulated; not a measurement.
{"formula": "V4Al5", "space_group": "I4/mmm", "property": "electric field gradients and quadrupole couplings", "method": {"name": "r²SCAN", "program": "dft", "known_error": "In our tests on 74 crystals, none a known magnet or with a U, 83 quadrupole couplings lay typically 10% from the measured ones, but small ones can be far off, and in four salts with nearly degenerate d orbitals Fe's Mössbauer splittings were mostly 1.6 to 3 times too large."}, "notes": ["The gradients are for atoms at rest. Vzz is the tensor's principal value of largest size. A coupling is the size of eQVzz/h, for the isotope's tabulated quadrupole moment Q (Stone, IAEA, INDC(NDS)-0833, 2021). A site's number counts its element's sites in the structure's order.", "The gradients are those of the magnetic state, whose order, uneven filling of the orbitals or slight distortion can give a site a gradient or an asymmetry that the structure's symmetry forbids. Where it makes a site's atoms differ, the largest is given. An NQR line leaves out the hyperfine field of that order, which would split it.", "The remaining notes are on the crystal's structure and ground state.", "r²SCAN's large moments on V made several metals' volumes over 5% too large in our tests."], "caution": "Some of these results are doubtful; see the notes after them.", "structure": {"cell": {"a": 8.567, "c": 3.613}, "sites": [["V", "8i", 0.3253, 0, 0], ["Al", "2a", 0, 0, 0], ["Al", "8h", 0.331, 0.331, 0]], "relaxed_in": "r²SCAN", "starting_structure": "a calculated one from the Alexandria database"}, "values": {"sites": {"V": {"Vzz_1e21_V_per_m2": 1.63, "asymmetry": 0.54, "isotope": "51V", "quadrupole_coupling_size_MHz": 2.05, "highest_NQR_line_MHz": 0.425}, "Al1": {"Vzz_1e21_V_per_m2": 2.03, "asymmetry": 0.0, "Vzz_axis": "along c", "isotope": "27Al", "quadrupole_coupling_size_MHz": 7.19, "highest_NQR_line_MHz": 2.16}, "Al2": {"Vzz_1e21_V_per_m2": -1.64, "asymmetry": 0.73, "Vzz_axis": "at right angles to c", "isotope": "27Al", "quadrupole_coupling_size_MHz": 5.83, "highest_NQR_line_MHz": 1.61}}}, "ground_state": {"method": "r²SCAN", "program": "dft", "energy_above_hull_meV_per_atom": 112, "magnetic_order": "antiferromagnetic"}, "notes_on_the_results": {"notes": ["By Löwdin's projections, Al1's p orbital along the axis of Vzz holds 0.68 electrons, and the two across it 0.85 each on average; Al2's p orbital along the axis of Vzz holds 0.92 electrons, and the two across it 0.75 each on average. These counts move charge from anions to cations, so they compare only between sites with like neighbours, and to about 0.03 electron. In our tests an imbalance of under 0.2 electron followed the gradient poorly.", "At V, a coarser mesh of k-points may change the gradient by up to a quarter, or by 0.04 × 10²¹ V/m² where it is small.", "The remaining notes are on the crystal's structure and ground state.", "Another structure of this formula, one from Alexandria in space group C2/m, lies 43 meV per atom below the crystal.", "Only some starts reach its moments, and DFT often gives such a metal moments that the real one lacks, so this one's may not be real.", "Against the structure on which the magnetic orders were first compared, the lowest one's relaxation strains the crystal by up to 1.4% and shifts atoms by up to 0.06 Å."]}, "run_times": {"this_property": ["r²SCAN single point with electric field gradients, 2 runs (9 atoms, spin-polarised): 46 s (1,440 k-points) and 74 s (3,000 k-points) on 16 vCPUs (Intel Xeon).", "r²SCAN single point (9 atoms, 648 k-points, spin-polarised): 43 s on 16 vCPUs (Intel Xeon).", "Together these used 43 vCPU-minutes."]}}